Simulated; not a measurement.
{"formula": "Ag5Au3S4", "space_group": "P1", "property": "effective masses", "method": {"name": "r²SCAN without spin–orbit coupling or phonons, as the bare bands' conductivity masses, averaged over each edge's carriers at 300 K", "program": "The DFT code and BoltzTraP2 26.3.1", "known_error": "In our tests against HSE06 with spin–orbit coupling, r²SCAN's mean masses were 8% off for the electrons of 12 semiconductors and 13% off for the holes of nine, which were mostly too light."}, "notes": ["A carrier's mass is the harmonic mean over directions.", "The distance to the next band is the least at one k-point, among the states within 0.1 eV of the edge.", "Spin–orbit coupling on its heavy atoms can change the masses markedly.", "Coordinates of k are in the reciprocal axes of the conventional cell.", "The remaining notes are on the crystal's structure and ground state.", "r²SCAN puts Cu's and Ag's filled d levels too high, so such a compound's gap is typically 0.6 to 1.1 eV too narrow, and can close."], "caution": "The crystal's structure or ground state is in some doubt; see the notes after the results.", "structure": {"cell": {"a": 4.853, "b": 5.395, "c": 10.101, "alpha": 93.04, "beta": 107.06, "gamma": 93.33}, "sites": [["Ag", "1a", 0, 0, 0], ["Ag", "1a", 0.1935, 0.257, 0.6865], ["Ag", "1a", 0.4726, 0.3396, 0.3743], ["Ag", "1a", 0.6096, -0.0032, 0.1691], ["Ag", "1a", 0.731, 0.4851, 0.0319], ["Au", "1a", 0.163, 0.7879, 0.2746], ["Au", "1a", 0.5572, 0.7282, 0.7748], ["Au", "1a", 0.8606, 0.765, 0.5306], ["S", "1a", 0.2845, 0.4856, 0.1308], ["S", "1a", 0.4328, 0.046, 0.9049], ["S", "1a", 0.7073, 0.4352, 0.639], ["S", "1a", 0.989, 0.0786, 0.4055]], "relaxed_in": "r²SCAN", "starting_structure": "a calculated one from the Alexandria database"}, "values": {"electron_mass_mₑ": 0.38, "electron_masses_by_direction_mₑ": {"at 3° from [1−1−1]": 0.23, "at 28° from the normal to the bc plane": 0.45, "at 20° from [110]": 0.76}, "electron_density_of_states_mass_mₑ": 0.61, "effective_density_of_conduction_states_at_300_K_per_cm3": 1.2e+19, "conduction_bottom_at": "near k = (0.03, 0.1, −0.1)", "distance_to_the_next_conduction_band_eV": 0.7, "hole_mass_mₑ": 0.76, "hole_masses_by_direction_mₑ": {"at 12° from the normal to the ac plane": 0.43, "at 17° from the normal to the bc plane": 0.76, "at 20° from c": 3.7}, "hole_density_of_states_mass_mₑ": 1.0, "effective_density_of_valence_states_at_300_K_per_cm3": 2.5e+19, "valence_top_at": "zone-boundary point k = (0.5, 0, −0.5)", "distance_to_the_next_valence_band_eV": 0.58}, "ground_state": {"method": "r²SCAN", "program": "dft", "energy_above_hull_meV_per_atom": 28, "magnetic_order": "none"}, "notes_on_the_results": {"notes": ["The remaining notes are on the crystal's structure and ground state.", "The crystal's relaxation moved far from the starting structure."]}, "run_times": {"this_property": ["r²SCAN single point with band energies, 6 runs (12 atoms, 108 k-points): from 13 s (bands at 1 k-point) to 46 s (bands at 320 k-points) on 16 vCPUs (AMD EPYC), summing to 3.3 min.", "BoltzTraP2, band interpolation and Boltzmann transport (12 atoms, 3 bands, 625 irreducible k-points): 12 s on 4 vCPUs (AMD EPYC).", "Together these used 54 vCPU-minutes."]}}